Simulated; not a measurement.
{"conductor": "TaC (rock salt)", "boundary": "Σ11 (113)[1-10] symmetric tilt boundary", "disorientation_deg": 50.5, "series": ["The resistance of grain boundaries in TaC (rock salt): symmetric tilt about [1-10]", "The resistance of grain boundaries in TaC (rock salt): symmetric tilt about [11-2]", "The resistance of grain boundaries in TaC (rock salt): the misorientation of the (113) twin, on other planes through [1-10]", "The resistance of the Σ11 (113)[1-10] symmetric tilt boundary in cubic conductors"], "method": "Landauer transmission at zero bias between two semi-infinite perfect crystals, from plane-wave PAW DFT in our DFT code, in r²SCAN, PBEsol, LAK (the meta-GGA of Lebeda, Aschebrock and Kümmel) and PBEsol+SOC (with spin–orbit coupling), all on one structure. The junction's potential comes from a slab of 75 atoms, with about 15 Å or more of each crystal, k-points that span 57 Å or more, Fermi–Dirac occupations at 300 K and no search for lower electronic states. Each crystal's potential comes from a bulk run of its own. The plane waves fade out smoothly around 390 eV in r²SCAN, 390 eV in PBEsol, 570 eV in LAK and 390 eV in PBEsol+SOC. The conductance per area, G, is averaged over the electrons' energies at 300 K, with the atoms at rest, and is summed over 891 inequivalent k-points in r²SCAN, which the program refined. With G₁ and G₂ the perfect crystals' ballistic conductances, the specific resistance is 1/G − (1/G₁ + 1/G₂)/2, a formula that takes the arriving electrons' directions to be randomised. 1 fΩ m² is 10⁻¹⁵ Ω m². In r²SCAN, PBEsol, LAK and PBEsol+SOC we left out the program's second self-consistent run, at 300 K and on refined k-points.", "structure_found_by": "The clean boundary is flat, ordered and at 0 K. 744 trials on interatomic potentials, ranked by the learned potential PET-MAD, proposed its forms, at the crystal's own composition. r²SCAN relaxed the best in a periodic bicrystal, whose boundaries are about 15 Å apart, and this is the lowest that ended soundly, or the simplest that ties with it. It was then set between two perfect crystals at r²SCAN's lattice, which were held at the offset of that bicrystal's grains, and r²SCAN relaxed the 21 Å between them again, in a slab with about 7 Å or more of each.", "tests": "On 15 ordered grain boundaries in 11 conductors, 25 Å of each crystal in the slab changed the resistance by at most 0.5%. Relaxing a region about 10 Å thicker around each of those boundaries changed its resistance by at most 2%. As a second code, SIESTA with TBtrans repeated 200 of our smaller ordered boundaries in PBEsol, on the same structures and by the same formula. Of those, 95 had a guest, and 183 were drawn at random. It gave no result on 2 more. Our DFT code's whole resistance differed from SIESTA's by a median 1.3%, and by at most 20%.", "lab_check": "We found no usable measurement of the resistance of a boundary or fault in such a compound. On elemental metals' clean boundaries this method missed its lab check, as in earlier studies, since real polycrystals resisted up to several times as much.", "results": {"r²SCAN": {"specific_resistance_fOhm_m2": 0.924, "conductance_per_fOhm_m2": 0.5374, "perfect_crystal's_ballistic_conductance_per_fOhm_m2": 1.07, "percent_of_channels_reflected": 49.7, "program's_estimate_of_the_k_sum's_error_in_the_conductance_percent": 0.5}, "PBEsol": {"specific_resistance_fOhm_m2": 0.91, "conductance_per_fOhm_m2": 0.541, "perfect_crystal's_ballistic_conductance_per_fOhm_m2": 1.07, "percent_of_channels_reflected": 49.2, "program's_estimate_of_the_k_sum's_error_in_the_conductance_percent": 0.5}, "LAK": {"specific_resistance_fOhm_m2": 0.911, "conductance_per_fOhm_m2": 0.5425, "perfect_crystal's_ballistic_conductance_per_fOhm_m2": 1.07, "percent_of_channels_reflected": 49.4, "program's_estimate_of_the_k_sum's_error_in_the_conductance_percent": 0.5}, "PBEsol+SOC": {"specific_resistance_fOhm_m2": 0.922, "conductance_per_fOhm_m2": 0.5366, "perfect_crystal's_ballistic_conductance_per_fOhm_m2": 1.06, "percent_of_channels_reflected": 49.5, "program's_estimate_of_the_k_sum's_error_in_the_conductance_percent": 0.7}}, "range_across_methods_as_percent_of_their_mean": 1.5, "resistivity_that_one_such_boundary_across_a_line_every_10_nm_would_add_uOhm_cm": {"r²SCAN": 9.24, "PBEsol": 9.1, "LAK": 9.11, "PBEsol+SOC": 9.22}, "copper_calculated_likewise": {"boundary": "Σ5 (210)[001] symmetric tilt boundary", "specific_resistance_fOhm_m2": {"r²SCAN": 0.142, "PBEsol": 0.14, "LAK": 0.146}, "this_boundary's_over_that": {"r²SCAN": 6.5, "PBEsol": 6.5, "LAK": 6.2}}, "the_boundary": {"about": "In r²SCAN, for the clean boundary in the periodic bicrystal. A bond joins unlike atoms within 2.79 Å. An atom is disturbed if its neighbours lie, as a root mean square, over a tenth of the shortest bond from their places in either grain.", "lattice_constants_A": [4.462, 4.462, 4.462], "energy_J_m2": 1.977, "excess_volume_A3_per_A2": 0.1, "repeat's_area_A2": 16.5, "the_boundary's_plane_is": "a mirror", "disturbed_atoms_per_nm2": 42.4, "net_bonds_missing_per_nm2": 12.1, "shortest_distances_A": {"bicrystal": {"C–C": 1.46, "C–Ta": 2.12, "Ta–Ta": 3.04}, "bulk": {"C–C": 3.16, "C–Ta": 2.23, "Ta–Ta": 3.16}}}, "its_electrons": {"method": "r²SCAN", "percent_reflected_at_0.15_eV_below_the_Fermi_level_at_it_and_0.15_eV_above": [48, 50, 51], "least_and_most_Bader_charge_e": {"between_the_crystals": {"C": [-2.02, -1.4], "Ta": [1.6, 2.03]}, "in_the_lower_crystal": {"Ta": 2.01, "C": -2.01}}}, "structure": {"repeat_in_the_plane_A": [[3.155, 0.0, 0.0], [1.5775, 5.232, 0.0]], "lower_crystal": {"fills_the_heights_below_A": 4.424, "vectors_A": [[-3.155, 0.0, 0.0], [1.5775, -5.232, 0.0], [1.5775, -2.3782, 1.3453]], "atoms_A": [["Ta", 0.0, -1.903, 4.088], ["C", 0.0, 0.0, 7.451]]}, "atoms_between_A": [["C", 3.155, 4.761, 4.753], ["Ta", 3.155, 0.96, 5.426], ["C", 1.578, 2.382, 6.105], ["Ta", 3.155, 3.815, 6.768], ["C", 0.0, 0.001, 7.455], ["Ta", 1.578, 1.437, 8.101], ["C", 3.155, 2.852, 8.786], ["Ta", 1.578, 4.271, 9.489], ["C", 1.578, 0.48, 10.14], ["Ta", 3.155, 1.91, 10.805], ["C", 1.578, 3.358, 11.469], ["Ta", 3.155, 4.781, 12.186], ["C", 3.155, 0.936, 12.871], ["Ta", 1.578, 2.366, 13.348], ["C", 3.155, 3.819, 14.169], ["Ta", 3.155, 0.021, 14.902], ["C", 3.155, 3.819, 15.635], ["Ta", 1.578, 2.366, 16.456], ["C", 3.155, 0.936, 16.933], ["Ta", 3.155, 4.781, 17.618], ["C", 1.578, 3.358, 18.335], ["Ta", 3.155, 1.91, 18.998], ["C", 1.578, 0.48, 19.664], ["Ta", 1.578, 4.271, 20.315], ["C", 3.155, 2.852, 21.018], ["Ta", 1.578, 1.437, 21.703], ["C", 0.0, 0.001, 22.349], ["Ta", 3.155, 3.815, 23.036], ["C", 1.578, 2.382, 23.699], ["Ta", 3.155, 0.96, 24.378], ["C", 3.155, 4.761, 25.051]], "upper_crystal": {"fills_the_heights_above_A": 25.38, "vectors_A": [[3.155, 0.0, 0.0], [-1.5775, 5.232, 0.0], [-1.5775, 2.3782, 1.3453]], "atoms_A": [["Ta", 0.0, 1.903, 18.99], ["C", 0.0, 0.0, 22.353]]}}, "run_times": ["r²SCAN relaxation between two leads, in our DFT code (51 atoms): 117 s on 16 vCPUs (Intel Xeon 6975P-C).", "r²SCAN transmission in our DFT code (75 atoms): 1,374 s on 16 vCPUs (Intel Xeon 6975P-C).", "PBEsol transmission in our DFT code (75 atoms): 1,076 s on 16 vCPUs (Intel Xeon 6975P-C).", "LAK transmission in our DFT code (75 atoms): 1,394 s on 16 vCPUs (AMD EPYC).", "PBEsol+SOC transmission in our DFT code (75 atoms): 174 s on one H100."]}